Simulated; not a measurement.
{"step": "N(CH3)2* → CH3NCH2* + H*", "face": "β-Mo₂N(001)", "about": "Part of a network of reactions for the thermal atomic layer deposition of Mo2N on itself. The slab was cut from the crystal at rev-vdW-DF2's lattice (a = 4.244, c = 7.987 Å), and is 10.3 Å thick, with its lowest 67% of atoms held and Mo and N outermost. In rev-vdW-DF2 it had the lowest surface energy of 12 endings with the film's own formula, of 8 low-index faces that aren't polar, each in its smallest cell. In rev-vdW-DF2's tests of this slab with Cl, CO and an adatom, a finer k-mesh than the energies' moved an energy of adsorption by up to 0.03 eV (1.3%), a wider cell (where the site was the same) by 0.01 eV (0.4%), and more held layers by 0.01 eV (0.6%), where the percentages are of those energies' mean size. In rev-vdW-DF2 3.5% of the bulk crystal's phonon modes are imaginary, down to 125i cm⁻¹, so it may distort, though this slab didn't. By that functional's static energies this ending would take up more N wherever the film is stable, so a lone fragment here binds to a face that would probably be partly covered. Vibrations are taken on a rigid slab, so by the reduced mass the stretch of a bond to one of its N, other than H's, can be a quarter or more too low. The film is taken to be this form of the crystal, though it may grow in another, or be amorphous.", "method": "Plane-wave PAW DFT in our DFT code. rev-vdW-DF2 made the structures and vibrations, from starts that learned potentials proposed, and r²SCAN+rVV10, optB88-vdW and RPBE are single points on those structures. optB88-vdW is close kin to rev-vdW-DF2, so their agreement shows little, and RPBE has no dispersion, so it binds large fragments too weakly. A star marks what is adsorbed. Each fragment is alone in its cell on a clean face, where a film that grows is crowded and rough. Energies are electronic, with no zero-point energy unless they say so. The slab is Mo72N36, with its lowest 72 atoms held, in a cell of 1.08 nm² by 27.5 Å, with a dipole correction. Its k-mesh is 2×2 shifted for structures and 3×3 shifted for energies, which are extrapolated from a Gaussian smearing of 0.2 eV. Each energy had a search for lower electronic states. rev-vdW-DF2's also tested for a magnet, and the other methods have spin only where it found one. Wavenumbers are with the slab held still, so by the reduced mass the stretch of a bond to one of its atoms is too low, by up to about half where that atom is much the lighter. Reactants and products are each at their lowest found, and apart, from runs that aren't among those timed here. Atoms count as bonded within 1.22 times the sum of their covalent radii plus 0.1 Å, and hollows of different stacking aren't told apart.", "search": "The learned potential PET-MAD began 18 scans and 40 guesses with the bonds half made, and refined the lowest, which it also tried at 24 other places. Another learned potential climbed from 32 copies of the lowest tops. DFT tried 3 of the lowest paths, and a lower one may exist. Moves between sites and conformers are taken to be faster than the step. One calculator jumped between all these structures, which is the likely cause of any warning on its trajectory's energy.", "known_errors": ["Against 15 barriers of small molecules on Ru, Rh, Ir and NiAl, derived from measurements (three are those of functionals that match molecular beams, one of them RPBE), the mean absolute error was 0.41 eV (46% of the mean size) in rev-vdW-DF2, 0.50 (55%) in r²SCAN+rVV10, 0.35 (39%) in optB88-vdW and 0.16 (18%) in RPBE. On average rev-vdW-DF2 put the 7 from the gas 0.56 eV (77%) too low, the 5 splittings on the surface 0.29 eV (31%) too low and the 3 recombinations 0.28 eV (22%) too high. In rev-vdW-DF2, 29 differences between them of over 0.2 eV (0.87 on average) were 58% off, and 86% had the right sign. So rev-vdW-DF2 missed our pass mark (0.2 eV and 25%, with differences under 50% off and 85% right in sign). RPBE met it. Trends between faces are barely tested. No measured case had a halogen, a precursor or a large ligand, or was on Mo or a silicide.", "A random 162 steps were searched again on PET-MAD alone, about three times as hard and from another seed. In rev-vdW-DF2 its top was over 0.1 eV lower (about 14% of a typical barrier) in 24, and that much higher in 11. Only 10 of the lower ones were converged saddles that lead to the products, and those were at most 0.5 eV lower.", "As a test of the program alone, VASP made r²SCAN+rVV10 single points on the same structures for 1099 steps of smaller fragments without spin. Its barriers differed from our DFT code's by a mean 0.004 eV (0.6% of their mean size), and by at most 0.03."], "outcome": "The top is a saddle that was converged on DFT's forces, with a negative curvature along its mode. DFT relaxations from its two sides gave the structures before and after it. Those could stop at 0.05 eV/Å, so either may be a shelf and no true minimum.", "top_above_the_reactants_eV": {"rev-vdW-DF2": 0.49, "r²SCAN+rVV10": 0.54, "optB88-vdW": 0.58, "RPBE": 0.7, "range": "0.21 eV, 36% of their mean size (0.09 eV without RPBE)"}, "reaction_energy_eV": {"rev-vdW-DF2": -0.66, "r²SCAN+rVV10": -0.59, "optB88-vdW": -0.51, "RPBE": -0.36, "range": "0.30 eV, 57% of their mean size (0.15 eV without RPBE)", "signs": "agree"}, "rates": {"about": "By transition-state theory, at kT/h over the highest in free energy of the top and the two sides, with no tunnelling, diffusion or count of equivalent paths. Where two fragments meet, a constant is per site, and is to be multiplied by both coverages. The adsorbate's atoms vibrate harmonically on a rigid slab, with imaginary modes and those under 50 cm⁻¹ raised to that, which understates the entropy of what is loosely bound.", "°C": [200, 300, 400], "forward": {"rev-vdW-DF2_zero_point_change_to_the_top_eV": -0.17, "rev-vdW-DF2_prefactor_over_the_top_at_300_°C_per_s": "2.3e+12", "log10_rate_constant_per_s": {"rev-vdW-DF2": [8.9, 9.6, 10.0], "r²SCAN+rVV10": [8.4, 9.1, 9.7], "optB88-vdW": [8.0, 8.8, 9.3], "RPBE": [6.7, 7.7, 8.4], "range": [2.2, 1.9, 1.6], "range_without_RPBE": [0.9, 0.8, 0.7]}}, "backward": {"rev-vdW-DF2_zero_point_change_to_the_top_eV": 0.06, "rev-vdW-DF2_prefactor_over_the_top_at_300_°C_per_s": "6.5e+12", "log10_rate_constant_per_s": {"rev-vdW-DF2": [-0.1, 2.2, 3.7], "r²SCAN+rVV10": [0.1, 2.4, 3.9], "optB88-vdW": [0.6, 2.7, 4.2], "RPBE": [0.9, 2.9, 4.4], "range": [1.0, 0.7, 0.7], "range_without_RPBE": [0.7, 0.5, 0.5]}}}, "in_rev-vdW-DF2": {"apart": {"N(CH3)2*": "N to 2 Mo", "CH3NCH2*": "C to 2 Mo; H to 1 Mo; N to 2 Mo", "H*": "H to 4 Mo"}, "along_the_path": {"before": {"eV_against_the_top_on_the_structures_mesh": -0.47, "parting_C6–H9_Å": 1.12, "bonded": "N to 2 Mo"}, "top": {"eV_against_the_top_on_the_structures_mesh": 0.0, "parting_C6–H9_Å": 1.48, "bonded": "N to 2 Mo; C to 2 Mo; H to 1 Mo (×2)"}, "after": {"eV_against_the_top_on_the_structures_mesh": -1.05, "parting_C6–H9_Å": 3.26, "bonded": "N to 2 Mo; C to 2 Mo; H to 1 Mo; H to 2 Mo"}}, "at_the_top": {"bonds_to_the_slab_Å": {"N5–Mo(s)": [2.23, 2.25], "C6–Mo(s)": [2.38, 2.65], "H7–Mo(s)": [1.98], "H9–Mo(s)": [1.78]}, "own_bonds_Å": {"C1–H2": 1.1, "C1–H3": 1.1, "C1–H4": 1.1, "C1–N5": 1.48, "N5–C6": 1.45, "C6–H7": 1.18, "C6–H8": 1.11}, "bader_charge_e": -0.75, "bader_charges_e": {"C1": 0.3, "H2": -0.0, "H3": 0.02, "H4": 0.0, "N5": -1.06, "C6": 0.15, "H7": -0.07, "H8": 0.04, "H9": -0.12}, "work_function_eV": {"clean": 4.15, "with_it": 3.76}, "d_band_centre_of_the_bonded_atoms_when_clean_eV": -0.3, "largest_move_of_a_slab_atom_Å": 0.14, "wavenumbers_cm-1": "908i 122 166 223 239 275 355 423 543 687 885 909 991 1054 1088 1136 1258 1386 1433 1434 1518 1822 2078 2842 2891 2942 3030", "structure_Å": "C1 0.00 0.00 2.62; H2 -0.26 -0.88 3.25; H3 1.07 -0.04 2.38; H4 -0.19 0.92 3.20; N5 -0.79 0.00 1.37; C6 -2.21 0.07 1.62; H7 -2.80 -0.96 1.55; H8 -2.38 0.19 2.71; H9 -3.06 1.28 1.58; Mo(s) -0.17 1.34 -0.30; Mo(s) -0.18 -1.47 -0.22; Mo(s) -3.08 -1.50 -0.33; Mo(s) -3.04 1.35 -0.20"}}, "run_times": ["a search for a fragment's poses with the learned potential PET-MAD (117 atoms): 892 s on 16 vCPUs (Intel Xeon).", "a search for a step's saddles with the learned potential PET-MAD (117 atoms): 1,977 s on 16 vCPUs (AMD EPYC).", "rev-vdW-DF2 search for a saddle and its ends in our DFT code, with the learned potential PET-MAD choosing the steps (117 atoms): 1,279 s on 16 vCPUs (AMD EPYC).", "rev-vdW-DF2 relaxation of a slab in our DFT code (108 atoms): 56 s on 16 vCPUs (AMD EPYC).", "rev-vdW-DF2 single point on a slab in our DFT code, with a search for lower electronic states, 3 runs (108 to 117 atoms): 31 to 1,487 s each on 16 vCPUs (AMD EPYC, Intel Xeon).", "r²SCAN+rVV10 single point on a slab in our DFT code, with a search for lower electronic states, 2 runs (108 to 117 atoms): 227 to 597 s each on 16 vCPUs (AMD EPYC).", "optB88-vdW single point on a slab in our DFT code, with a search for lower electronic states, 2 runs (108 to 117 atoms): 95 to 134 s each on 16 vCPUs (AMD EPYC, Intel Xeon).", "RPBE single point on a slab in our DFT code, with a search for lower electronic states, 2 runs (108 to 117 atoms): 122 to 222 s each on 16 vCPUs (Intel Xeon).", "searches for saddles and their ends with a learned potential, and not DFT (117 atoms): 24 s on one shared H100.", "rev-vdW-DF2 force constants of an adsorbate by finite differences in our DFT code, 2 runs (117 atoms): 451 to 859 s each on 16 vCPUs (AMD EPYC, Intel Xeon)."]}